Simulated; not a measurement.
{"formula": "PdCrF6", "space_group": "R-3", "property": "relaxed structure and formation energy", "method": {"name": "r²SCAN+U (U = 1 eV on Cr)", "program": "dft", "known_error": "On oxides and halides with a U in our tests, it missed measured formation enthalpies by 0.03 eV per atom and volumes by 1% on average. Its competing phases and elements may have used any of our builds. Put on one zero, their energies agreed within 0.13 meV per atom in nine of ten, but about one magnetic run in fifty ended in another state."}, "notes": ["The hull is built from a list of measured and predicted phases of these elements, in the same method. Most of those were relaxed by a learned potential and then loosely by DFT, which in a few left the potential's cell as it was.", "The energies of the metals with a U, and of O₂, F₂ and Cl₂, each have a shift that is fitted to measured formation enthalpies.", "In our tests on fluorides of Cr and Co, the method favoured the metal's higher valence by about 0.2 eV per metal atom, which bears on the energy above the hull.", "The formation energy is relative to fcc Pd (ferromagnetic in r²SCAN, unlike the real metal; the moments lower that metal by about 10 meV per Pd atom), Cr's fitted energy and F₂'s fitted energy.", "Our list of phases has no other structure of this formula, so none was compared.", "Its gap is called direct or indirect in the zone of the magnetic cell, which is twice as large as the crystal's primitive cell and folds its bands.", "r²SCAN+U can choose the wrong magnetic order, or give one to a crystal that really has none."], "caution": "Some of these results are doubtful; see the notes after them.", "values": {"formation_energy_eV_per_atom": -2.23, "energy_above_hull_meV_per_atom": 42, "band_gap_eV": 0.77, "gap_is_direct": false, "least_direct_gap_eV": 0.87, "density_g_per_cm3": 4.73, "volume_Å3_per_atom": 11.96, "magnetic_order": "antiferromagnetic", "kind_of_order_is_decided_in_this_method": true, "net_moment_μB_per_formula_unit": 0.0, "dimensions_of_bonding": 3, "is_polar": false, "nearest_neighbours_Å": {"Cr–F": 1.9, "Pd–F": 2.04}, "neighbours": {"Pd": "6 F at 2.04 Å [PdF₆ octahedron]", "Cr": "6 F at 1.90 Å [CrF₆ octahedron]", "F": "1 Cr at 1.90 Å and 1 Pd at 2.04 Å (Cr–F–Pd 135°)"}, "shortest_distances_of_other_pairs_Å": {"Pd–Cr": 3.64}, "lowest_mixture_of_other_formulas": [{"formula": "CrF3", "space_group": "R-3c", "share_of_atoms": 0.5, "formation_energy_eV_per_atom": -3.044, "structure_is_from": "the Materials Project"}, {"formula": "PdF3", "space_group": "R-3", "share_of_atoms": 0.5, "formation_energy_eV_per_atom": -1.499, "structure_is_from": "our own calculations"}], "energy_above_that_mixture_meV_per_atom": 42}, "structure": {"cell": {"a": 4.924, "c": 13.676}, "sites": [["Pd", "3a", 0, 0, 0], ["Cr", "3b", 0, 0, 0.5], ["F", "18f", 0.0211, 0.348, 0.0863]], "relaxed_in": "r²SCAN+U (U = 1 eV on Cr)", "before_relaxation": {"source": "a calculated one from the Open Quantum Materials Database", "space_group": "R-3", "cell": {"a": 4.76, "c": 13.094}, "sites": [["Pd", "3a", 0, 0, 0], ["Cr", "3b", 0, 0, 0.5], ["F", "18f", 0.0019, 0.3707, 0.0882]]}}, "notes_on_the_results": {"notes": ["DFT reaches this structure both by itself and after a learned potential has taken the relaxation's first steps. No distortion of lower symmetry was looked for, except any that an order of spins or orbitals brings, so the crystal may be unstable against one.", "Through its 6 F, Pd shares corners with 6 Cr. Through its 6 F, Cr shares corners with 6 Pd.", "The relaxed crystal is itself among the listed phases, one built by analogy with a form of NiCrF₆.", "In its magnetic order, a distortion strains the crystal by up to 2.7% and shifts atoms by up to 0.07 Å, which is averaged out in the structure that is given. Before that averaging, Pd has 6 F (2 at 1.96, 2 at 1.99 and 2 at 2.17 Å); Cr has 6 F (2 at 1.87 and 4 at 1.92 Å).", "Occupations of the d shells' natural orbitals, out of 1 for each spin, with U = 1 eV on Cr: Cr, majority 0.97, 0.94, 0.93, 0.26, 0.23 and minority 0.22, 0.19, 0.10 × 2, 0.08.", "The crystal has moments on Pd, which has no U, and in our tests on such compounds the gap in r²SCAN+U was typically a third of HSE06's."]}, "run_times": {"relaxation_and_ground_state": ["The learned potential PET-OMat, first guess at the structure, which DFT may not use (8 atoms): 8 s on 4 vCPUs (Intel Xeon).", "r²SCAN+U single point, 15 runs (8 atoms): from 5 s to 20 s (both of those: 100 k-points, spin-polarised) on 4 vCPUs (AMD EPYC), summing to 3.4 min.", "r²SCAN+U single point, 19 runs (spin-polarised): from 8 s (8 atoms, 6×6×6 k-mesh, light settings) to 54 s (32 atoms, 100 k-points, light settings) on 16 vCPUs (AMD EPYC), summing to 6.3 min.", "r²SCAN+U search for the lowest filling of the orbitals, 2 runs (8 atoms, 3×3×3 k-mesh, spin-polarised, light settings): 11 to 55 s each on 4 vCPUs (AMD EPYC).", "r²SCAN+U relaxation, 7 runs (spin-polarised): from 11 s (8 atoms, 200 k-points, 7 steps) to 80 s (8 atoms, 448 k-points, 17 steps) on 16 vCPUs (AMD EPYC), summing to 5.1 min.", "r²SCAN+U single point with band energies, 3 runs (16 atoms, 200 k-points, spin-polarised): from 16 s (bands at 15 k-points) to 39 s (bands at 355 k-points) on 16 vCPUs (AMD EPYC), summing to 74 s.", "Together these used 3.7 vCPU-hours."]}}